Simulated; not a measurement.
{"formula": "TbVO4", "space_group": "I4_1/amd", "property": "relaxed structure and ground state", "method": {"name": "r²SCAN0", "program": "our DFT code", "in_general": "The crystal is relaxed with density functional theory in our DFT code, a plane-wave PAW code, using r²SCAN0, a hybrid of r²SCAN with a quarter of exact exchange, with spin. DFT starts from a learned potential's guess (PET-MAD or PET-OMat) where that lies near the starting structure, and from the starting structure too where the guess goes far. A few collinear magnetic orders are tried wherever a moment survives, and the relaxation keeps the starting symmetry unless such an order lowers it. All this is at 0 K, for perfectly ordered crystals, without zero-point energy, spin–orbit coupling, a Hubbard U or long-range dispersion forces. Here r²SCAN relaxes each crystal first and searches its magnetic orders. r²SCAN0 then relaxes it again on a coarser k-mesh, and its energy is corrected to the usual mesh by the change that r²SCAN shows between the two. In HSE06, where we tested it, that leaves an error of about 2 meV per atom in an insulator, and up to 20 in a metal. Where both functionals give a crystal no moments and a gap of over 0.15 eV, and r²SCAN shows that the coarser mesh displaces its structure, that is corrected in the same way.", "caveats": ["Holding 4f in the core can leave false steps in formation energy against La and Lu, which keep it in the valence. We haven't measured them in r²SCAN0. A frozen 4f shell overstates the lanthanides' contraction. In our r²SCAN tests against measured cells, insulators' volumes were typically 2% too large with Pr or Nd and 1 to 2% too small with Dy to Tm, against 0.5% too large with Y, La or Lu.", "Tb's filled 4f level can really lie above the anions' bands, and narrow the gap greatly. Tb₂O₃'s measured optical gap is 3.8 eV (quoted by Gillen et al., arXiv:1208.0503), while in our test HSE06 gave 5.1 with that shell frozen.", "Our PAW files hold the 4f electrons of Tb in the core, as those of a trivalent ion, so its 4f moments and levels are left out unless a method treats that shell by name."]}, "notes": ["Tb is calculated as trivalent, with its 4f electrons held in the core, so their moment and levels are left out. Its PAW file is pslibrary's, regenerated by Quantum ESPRESSO 7.5's atomic code with an added f projector that was set by agreement with VASP."], "structure": {"origin_choice": 2, "cell": {"a": 7.118, "c": 6.262}, "sites": [["Tb", "4a", 0, 0.75, 0.125], ["V", "4b", 0, 0.25, 0.375], ["O", "16h", 0, 0.0676, 0.2026]], "relaxed_in": "r²SCAN0", "starting_structure": "a measured one from the Crystallography Open Database", "before_relaxation": {"space_group": "I4_1/amd", "origin_choice": 2, "cell": {"a": 7.177, "c": 6.329}, "sites": [["Tb", "4a", 0, 0.75, 0.125], ["V", "4b", 0, 0.25, 0.375], ["O", "16h", 0, 0.065, 0.201]]}}, "values": {"volume_Å3_per_atom": 13.22, "density_g_per_cm3": 5.73, "band_gap_eV": 5.69, "least_direct_gap_eV": 5.69, "magnetic_order_without_4f_moments": "none"}, "measured": ["Measured at an unlisted temperature: a = 7.177 Å and c = 6.329 Å (Fuess and Kallel, Journal of Solid State Chemistry 5, 11, 1972; COD 1526059). The relaxed volume is 2.7% smaller. In the measured cell, the relaxed fractional coordinates put every atom within 0.03 Å of its measured place."], "notes_on_the_results": {"notes": ["Relaxed TbVO₄: space group I4_1/amd, 12 atoms in the primitive cell, 13.22 Å³ per atom, 5.73 g/cm³", "Neighbours: Tb has 8 O (4 at 2.31 and 4 at 2.43 Å) [distorted TbO₈ triangular dodecahedron]. V has 4 O at 1.69 Å [VO₄ tetrahedron, angles 100 to 114°]. O has 1 V at 1.69 Å and 2 Tb at 2.31 and 2.43 Å. The shortest Tb–V distance is 3.13 Å, Tb–Tb 3.89 Å and V–V 3.89 Å.", "Formation energy: −3.349 eV per atom, from hcp Tb (space group P6_3/mmc, with weak ferromagnetic 5d moments in r²SCAN0), bcc V (space group Im-3m) and O₂ molecules.", "Holding 4f in the core can leave false steps in formation energy against La and Lu, which keep it in the valence. We haven't measured them in r²SCAN0. A frozen 4f shell overstates the lanthanides' contraction. In our r²SCAN tests against measured cells, insulators' volumes were typically 2% too large with Pr or Nd and 1 to 2% too small with Dy to Tm, against 0.5% too large with Y, La or Lu. Tb's filled 4f level can really lie above the anions' bands, and narrow the gap greatly. Tb₂O₃'s measured optical gap is 3.8 eV (quoted by Gillen et al., arXiv:1208.0503), while in our test HSE06 gave 5.1 with that shell frozen.", "Magnetism: no moments. Tb's 4f moment is left out, since its 4f electrons are held in the core.", "r²SCAN had relaxed the crystal to 13.43 Å³ per atom.", "Band gap (r²SCAN0): 5.69 eV, direct, at Γ. On this structure r²SCAN's gap is 3.47 eV, and direct."]}, "run_times": {"this_calculation": ["Our DFT code, r²SCAN single point, 4 runs (12 atoms): from 6 s (4×4×4 k-mesh, spin-polarised) to 23 s (256 k-points) on 4 vCPUs, summing to 51 s.", "Our DFT code, r²SCAN relaxation (12 atoms, 4×4×4 k-mesh, 6 steps): 7 s on 4 vCPUs (AMD EPYC 9R45).", "Our DFT code, r²SCAN0 relaxation (12 atoms, 3×3×3 k-mesh, 6 steps): 1.7 min on 16 vCPUs (Intel Xeon).", "Our DFT code, r²SCAN single point with band energies, 3 runs (12 atoms, 4×4×4 k-mesh): from 10 s (bands at 10 k-points) to 14 s (bands at 60 k-points) on 4 vCPUs (Intel Xeon), summing to 36 s.", "Our DFT code, r²SCAN0 single point with band energies (12 atoms, 32 k-points, bands at 1 k-point): 23 s on 16 vCPUs (Intel Xeon).", "Together these used 39 vCPU-minutes."]}}